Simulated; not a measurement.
{"title": "Br₂ splitting its Br–Br bond, from starts over GaBr and As, on bare GaAs(110) (after 1 Br₂)", "sort": "a cation's further halogenation", "process": "chemical etching, by neutral molecules or atoms in a vacuum, with no ions, light or solvent", "equation": "*GaBr + Br₂(g) → *GaBr–Br + Br (on 1 As), where Br63 is shared with Ga50", "notation": "A star marks an atom that is bound to the rest of the solid, a dot a dangling bond, and (g) one molecule or atom in the gas. A cation is written with every halogen that touches it, shared ones included, and without its other anions, so that isn't its valence.", "surface": "bare GaAs(110). The surface had already been through *Ga + *As + Br₂(g) → *Ga–Br + *As–Br. Each earlier step gave the lowest such product that a search found, whatever its barrier.", "molecules": ["Br₂, bromine"], "series": [{"series": "A molecule parts over two of the surface's atoms (the etchant: Br₂; the proton's relay: none; the earlier steps: 1 × Br₂ on one cation; the atoms to which its halves are drawn: a cation and As)", "what_changes": "the surface and its site", "here": "bare GaAs(110); Ga and As"}, {"series": "A molecule parts over two of the surface's atoms (the etchant: Br₂; the proton's relay: none; the surface: bare GaAs(110); the atoms to which its halves are drawn: Ga and As; the earlier steps' gas: Br₂)", "what_changes": "the number of earlier steps on that atom", "here": "1"}, {"series": "A molecule parts over two of the surface's atoms (the etchant: X₂; the proton's relay: none; the surface: bare GaAs(110); the earlier steps: 1 × X₂ on one Ga; the atoms to which its halves are drawn: Ga and As)", "what_changes": "the halogen X", "here": "Br"}], "method": {"slab": "The slab was cut from the bulk crystal, with 5 atomic layers and a bare, relaxed back. The lowest 2 are held. For this record DFT relaxed all but the 24 held atoms of the slab's 62 (Ga₃₀As₃₀Br₂), in a periodic cell of 11.98 by 11.30 Å at 90° (1.35 nm²) that is 25 Å high. The cell's sides and the held atoms' places were set beforehand, with our DFT code, another plane-wave PAW code.", "dft": "Plane-wave PAW DFT in VASP 6.6.1, with a cutoff of 500 eV, a 2×2 mesh of k-points shifted from Γ by 0.5 and 0.5 of a step, Gaussian smearing of 0.01 eV and a dipole correction. Each gas is one molecule in a box, at the same cutoff. The PAW datasets are VASP's As_GW, As_d, Br_GW and Ga_d, whose projectors are applied in real space on slabs. Of an element's two, the one with the d shell as valence is for its atoms in the bonds that the search named, those that leave, those bound to N, O or F before the step, and a gas's. Structures were converged on r²SCAN+rVV10's own forces, to 0.045 eV/Å unless a doubt says otherwise, by our optimiser, in which a learned potential only chooses the next point. Each energy is then a single point from a fresh start, with its total moment held at a whole number. Where a closed shell on a slab had orbitals that polarise easily, or a narrow gap, a start with opposed moments was tried too, and a triplet if that won, if the gap was narrow or, in r²SCAN+rVV10, if one atom had filled and empty levels close together. A molecule with a small gap was tried at other total moments. Other methods began from r²SCAN+rVV10's moments, and on a slab kept an open shell's total. The lowest state is given, and that search can miss a lower one. The values in HSE06-D3(BJ), rev-vdW-DF2 and RPBE are such single points on r²SCAN+rVV10's structures, and not those methods' own minima or saddles. RPBE has no dispersion term, so can put a state that dispersion binds, as it does a large adsorbed molecule, far too high. Short launches in RPBE start each run, seed its spins, and print the charges of r²SCAN+rVV10's orbitals, which they then hold still. Their energies and forces, of which VASP can warn, aren't used. HSE06's exact exchange is on VASP's coarser grid (PRECFOCK = Fast), which by an estimate puts about 1% of such cases off by 0.02 to 0.05 eV, or over 10% of a small value.", "search": "Paths were searched with the potential PET-MAD (PET-MAD-S 1.6, learned from r²SCAN without spin), with D3(BJ) added. From 4 choices of reacting atoms it relaxed 110 poses with the bonds half made, tried to climb from 16 of them to saddles, and drove the bonds from 10 other starts, and found 12 paths, repeats included. The choices were of these sorts: over two bonded atoms; over two atoms that aren't bonded. 5 of the lowest paths were then tried in DFT. The record gives one that runs downhill from the gas if there is one, and otherwise the lowest, preferring those without side reactions. Each saddle has a negative curvature in DFT, and was followed down on both sides. A lower path, or another reaction altogether, may exist. Any barrier between the gas and the path's start wasn't searched for in DFT. Beside those counts, a second search from 39 new starts, with another learned potential, offered DFT two further paths.", "zero_point_terms": "They are harmonic, from the vibrations of 9 atoms at and around the reacting bonds, with all the others held. DFT's are from central differences of 0.03 Å, which soften the turning of an X–H, so that a free H₂'s or HF's reads up to about 200i cm⁻¹. "}, "known_errors": ["This sort of step hasn't been checked against measurements. Where 17 saddles from the same search were set against experiments, mostly for small molecules on silicon and metals, r²SCAN+rVV10's energy from the gas was off by 0.38 eV on average (70% of their mean size), and too low in 16. These checks, and any counts of repeated searches, are from calculations in our DFT code, another code. The quickest 26 of 28 steps that were searched afresh in both codes had the same sort of outcome, though in one a search found only a part of the path. Their r²SCAN+rVV10 barriers and other energies differed by a mean 0.018 eV (under 2%), and by at most 0.05 eV but for two reaction energies (0.13 and 0.28 eV), whose searches probably found different products. The other 2 weren't compared.", "In a random 44 steps with a whole barrier, a harder search from another seed moved that by a mean 0.04 eV (3%), and lowered no highest saddle by over 0.05 eV, but in two it found only a barrier 0.3 or 0.5 eV (5 or 48%) higher. Of eight with a partial or stray path, it lowered one by 1.05 eV (75% of those barriers' mean). Of 11 with no barrier, it gave a saddle in one. ", "Energies are electronic ones, extrapolated to no smearing, with no zero-point, thermal or entropy terms and no spin–orbit coupling. They hold for this slab and coverage, and the slab's size wasn't varied for this case.", "A surface that earlier steps prepared may not be in its lowest form. "], "doubts": ["In this step both of the molecule's halves form new bonds. A step in which one atom is taken and the rest escapes as a radical wasn't searched, and may be easier.", "Some of these results are doubtful; see the notes after them."], "reacting_bonds": {"mechanism_searched": "The molecule's Br goes to Ga. Its other Br is drawn towards As, but may end elsewhere.", "site_and_mechanism": "over two bonded atoms", "bonds_to_form": ["Ga49–Br63"], "bonds_to_break": ["Br63–Br64"], "pairs_that_the_search_drew_together": ["As59–Br64"], "bonds_free_to_break_or_stay": ["Ga49–As59"]}, "outcome": "One saddle was found on the path. On its path the gas has already split at other atoms by the path's start, at -2.26 eV in r²SCAN+rVV10, and the way on to the named cation is uphill.", "values": [{"quantity": "barrier, for a later part of the step", "definition": "The energy of the saddle less that of the path's start.", "eV": {"r²SCAN+rVV10": 0.78, "HSE06-D3(BJ)": 0.85, "rev-vdW-DF2": 0.57, "RPBE": 0.72}, "agreement": "The slab's 3 methods with dispersion span 0.28 eV, or 36% of r²SCAN+rVV10's value.", "zero_point_term_to_add_eV": {"r²SCAN+rVV10": -0.01}}, {"quantity": "saddle's energy from the gas, for a later part of the step", "definition": "The energy of the saddle less that of the reactants apart. It's negative where the saddle lies below the gas's level.", "eV": {"r²SCAN+rVV10": -1.48, "HSE06-D3(BJ)": -1.54, "rev-vdW-DF2": -1.45, "RPBE": -0.57}, "agreement": "The slab's 3 methods with dispersion agree on the sign, and span 0.09 eV, or 6% of r²SCAN+rVV10's value. RPBE, without dispersion, has the same sign as r²SCAN+rVV10.", "zero_point_term_to_add_eV": {"r²SCAN+rVV10": 0.01}}, {"quantity": "reverse barrier, for a part of the step", "definition": "The energy of the saddle less that of the path's end.", "eV": {"r²SCAN+rVV10": 0.24, "HSE06-D3(BJ)": 0.17, "rev-vdW-DF2": 0.25, "RPBE": 0.28}, "agreement": "The slab's 3 methods with dispersion span 0.08 eV, or 33% of r²SCAN+rVV10's value.", "zero_point_term_to_add_eV": {"r²SCAN+rVV10": 0.0}}, {"quantity": "adsorption energy", "definition": "The energy of the adsorbed complex less that of the reactants apart. It's negative where the gas binds, before it reacts. Only places near the reacting sites were searched.", "eV": {"r²SCAN+rVV10": -0.83, "HSE06-D3(BJ)": -0.84, "rev-vdW-DF2": -0.87, "RPBE": -0.23}, "agreement": "The slab's 3 methods with dispersion agree on the sign, and span 0.04 eV, or 5% of r²SCAN+rVV10's value. RPBE, without dispersion, has the same sign as r²SCAN+rVV10.", "zero_point_term_to_add_eV": {"r²SCAN+rVV10": 0.01}}, {"quantity": "reaction energy", "definition": "The energy of the path's end less that of the reactants apart. It's negative where the step releases energy. The product is the minimum in which this path ends, and may not be the lowest.", "eV": {"r²SCAN+rVV10": -1.72, "HSE06-D3(BJ)": -1.71, "rev-vdW-DF2": -1.7, "RPBE": -0.85}, "agreement": "The slab's 3 methods with dispersion agree on the sign, and span 0.02 eV, or 1% of r²SCAN+rVV10's value. RPBE, without dispersion, has the same sign as r²SCAN+rVV10.", "zero_point_term_to_add_eV": {"r²SCAN+rVV10": 0.01}}], "notes": ["No rate is given, since the barrier or the vibrations that were calculated don't support one."], "states": {"about": "All of these are r²SCAN+rVV10's, unless a key names another method. An atom's number is its place in the cell, and a bonded neighbour is any atom within about 1.3 times the sum of the covalent radii, which at a saddle can be a mere contact. Energies count from the surface before the step, with any arriving gas far away. An imaginary wavenumber is from DFT's curvature along a direction that the optimiser's model gave, so its size is roughly a lower limit. A slab's gap and edges are those of the whole thin slab at its k-points, surface states and underside included, so they aren't the material's own. Those points omit Γ, so they can overstate even the slab's gap, and serve only to compare states. Where a molecule has no bound empty level, its LUMO is a state of its box. The dipole is the whole cell's, and is positive where its positive end is on top. Bader's charges are from VASP's smooth valence density, in basins that critic2 found, and in tests lay up to 0.23 e from those of our DFT code (about 6% of Si's, and 10% of H's). ", "in_order": [{"state": "the surface before the step", "is": "a minimum", "lengths_Å": {"Ga49–As59": 2.42}, "bonded_neighbours_Å": {"Ga49": "Br61 2.33, As59 2.42, As43 2.47, As55 2.55", "As59": "Ga53 2.40, Ga49 2.42, Ga38 2.45"}, "bader_charges_e": {"Ga49": 0.87, "As59": -0.56}, "gap_eV": {"r²SCAN+rVV10": 1.69, "HSE06-D3(BJ)": 2.04}, "band_edges_from_the_vacuum_eV": {"r²SCAN+rVV10": {"highest_filled": -5.91, "lowest_empty": -4.22}, "HSE06-D3(BJ)": {"highest_filled": -6.09, "lowest_empty": -4.04}}, "dipole_e_Å": -0.28}, {"state": "the arriving gas", "is": "a molecule of Br₂", "lengths_Å": {"Br63–Br64": 2.29}, "bonded_neighbours_Å": {"Br63": "Br64 2.29", "Br64": "Br63 2.29"}, "bader_charges_e": {"Br63": 0.0, "Br64": 0.0}, "homo_lumo_gap_eV": {"r²SCAN+rVV10": 2.64, "HSE06-D3(BJ)": 3.7}}, {"state": "the adsorbed complex", "is": "a minimum off the path, the lowest that was found with the gas whole, which may lie at another site", "energy_eV": -0.83, "lengths_Å": {"Br63–Br64": 2.45, "Br63–Ga51": 2.53, "Br63–As57": 2.98}, "bonded_neighbours_Å": {"Ga51": "As45 2.41, As55 2.45, As57 2.45, Br63 2.53", "As57": "Ga53 2.44, Ga51 2.45, Ga42 2.53", "Br63": "Br64 2.45, Ga51 2.53", "Br64": "Br63 2.45"}, "bader_charges_e": {"Ga51": 0.74, "As57": -0.5, "Br63": -0.11, "Br64": -0.15, "sum over the atoms from the gas": -0.26}, "gap_eV": {"r²SCAN+rVV10": 0.94, "HSE06-D3(BJ)": 1.34}, "dipole_e_Å": -0.42, "other_bonds_since_the_reactants": "Ga51–Br63 formed"}, {"state": "the path's start", "is": "a minimum", "energy_eV": -2.26, "lengths_Å": {"Ga49–Br63": 5.66, "Br63–Br64": 3.56, "As59–Br64": 2.33, "Ga49–As59": 2.49}, "bonded_neighbours_Å": {"Ga49": "Br61 2.29, As43 2.45, As59 2.49, As55 2.49", "As59": "Br64 2.33, Ga53 2.44, Ga38 2.48, Ga49 2.49", "Br63": "Ga50 2.35", "Br64": "As59 2.33"}, "bader_charges_e": {"Ga49": 0.92, "As59": -0.2, "Br63": -0.54, "Br64": -0.31, "sum over the atoms from the gas": -0.85}, "gap_eV": {"r²SCAN+rVV10": 1.65, "HSE06-D3(BJ)": 2.02}, "dipole_e_Å": -0.53, "other_bonds_since_the_reactants": "Ga50–Br63 formed"}, {"state": "the saddle", "is": "a saddle", "energy_eV": -1.48, "lengths_Å": {"Ga49–Br63": 3.06, "Br63–Br64": 3.39, "As59–Br64": 2.38, "Ga49–As59": 2.44}, "angles_deg": {"Br64–Br63–Ga49": 73, "As59–Ga49–Br63": 85}, "bonded_neighbours_Å": {"Ga49": "Br61 2.28, As59 2.44, As55 2.44", "As59": "Br64 2.38, Ga49 2.44, Ga53 2.48, Ga38 2.49", "Br63": "Ga50 2.46", "Br64": "As59 2.38"}, "bader_charges_e": {"Ga49": 0.98, "As59": -0.18, "Br63": -0.56, "Br64": -0.34, "sum over the atoms from the gas": -0.89}, "gap_eV": {"r²SCAN+rVV10": 1.49, "HSE06-D3(BJ)": 1.9}, "dipole_e_Å": -0.3, "other_bonds_since_the_reactants": "Ga50–Br63 formed, and As43–Ga49 parted"}, {"state": "the path's end", "is": "a minimum", "energy_eV": -1.72, "lengths_Å": {"Ga49–Br63": 2.46, "Br63–Br64": 3.47, "As59–Br64": 2.41, "Ga49–As59": 2.49}, "bonded_neighbours_Å": {"Ga49": "Br61 2.28, Br63 2.46, As59 2.49, As55 2.50", "As59": "Br64 2.41, Ga49 2.49, Ga38 2.50, Ga53 2.52", "Br63": "Ga49 2.46, Ga50 2.64", "Br64": "As59 2.41"}, "bader_charges_e": {"Ga49": 1.08, "As59": -0.2, "Br63": -0.49, "Br64": -0.36, "sum over the atoms from the gas": -0.86}, "gap_eV": {"r²SCAN+rVV10": 1.56, "HSE06-D3(BJ)": 1.94}, "dipole_e_Å": -0.22, "other_bonds_since_the_reactants": "Ga50–Br63 formed, and As43–Ga49 parted"}]}, "structures": {"about": "Positions in Å of the reacting groups and the atoms that hold them, with the vacuum along +z. The minima and saddles are r²SCAN+rVV10's. The slab is periodic in its plane, so two bonded atoms may be printed a cell apart.", "the path's start": "Ga38 2.05 2.92 12.17; As43 3.99 -1.44 12.25; Ga49 3.99 -0.11 14.32; Ga50 3.99 5.99 14.40; Ga53 -0.22 0.22 13.74; As55 6.03 1.28 14.05; As59 1.95 1.29 14.04; Br61 3.96 -1.13 16.37; Br63 4.00 5.08 16.57; Br64 1.52 2.60 15.92", "the saddle": "Ga38 2.01 2.93 12.08; As43 3.99 -1.18 12.54; Ga49 3.99 1.04 15.07; Ga50 3.99 5.75 14.19; Ga53 -0.23 0.15 13.72; As55 6.19 1.54 14.14; As59 1.78 1.54 14.14; Br61 3.99 -0.07 17.05; Br63 3.99 3.98 15.90; Br64 0.75 3.00 15.71", "the path's end": "Ga38 2.01 2.90 12.11; As43 3.99 -1.18 12.53; Ga49 3.98 1.77 15.51; Ga50 3.99 5.85 14.08; Ga53 -0.20 0.19 13.77; As55 6.13 1.59 14.24; As59 1.84 1.60 14.24; Br61 3.98 0.57 17.45; Br63 3.99 4.15 16.11; Br64 0.70 3.20 15.62"}, "notes_on_the_results": {"doubts": ["At the path's start Br63–Br64 parted already. No saddle was located for that, and one may lie higher.", "One of the potential's lowest adsorbed complexes reacted as DFT relaxed it, by this step or another, so there may be a way with no barrier."]}, "run_times": ["search for the lowest product with the learned potential PET-MAD and D3(BJ), 2 runs (62 to 64 atoms): 135 to 205 s each on 16 vCPUs (AMD EPYC).", "r²SCAN+rVV10 relaxation in VASP, with the learned potential PET-MAD choosing the steps, 7 runs (60 to 64 atoms): 416 to 2,362 s each on 32 vCPUs (AMD EPYC, Intel Xeon).", "r²SCAN+rVV10 single point in VASP, after a rough start in RPBE, 10 runs (60 to 64 atoms): 388 to 2,420 s each on 32 vCPUs (AMD EPYC, Intel Xeon).", "r²SCAN+rVV10 relaxation of a molecule in VASP, with the learned potential PET-MAD choosing the steps (2 atoms): 223 s on 8 vCPUs (AMD EPYC).", "r²SCAN+rVV10 single point of a molecule in VASP, after a rough start in RPBE (2 atoms): 199 s on 8 vCPUs (AMD EPYC).", "relaxations with the learned potential PET-MAD and D3(BJ) (62 atoms): 36 s on 8 vCPUs (AMD EPYC).", "search for the step's paths with the learned potential PET-MAD and D3(BJ) (64 atoms): 1,210 s on 16 vCPUs (AMD EPYC).", "starts for a second search with the learned potential PET-MAD and D3(BJ) (64 atoms): 135 s on 8 vCPUs (AMD EPYC).", "searches for saddles and their ends with a learned potential, and not DFT (64 atoms): 114 s on one shared H100.", "single points on a second search's paths with the learned potential PET-MAD and D3(BJ) (64 atoms): 40 s on 4 vCPUs (AMD EPYC).", "r²SCAN+rVV10 search for saddles and their ends in VASP, with the learned potential PET-MAD choosing the steps, 3 runs (64 atoms): 3,823 to 15,842 s each on 32 vCPUs (AMD EPYC, Intel Xeon).", "rev-vdW-DF2 single point of a molecule in VASP, after a rough start in RPBE (2 atoms): 129 s on 8 vCPUs (Intel Xeon).", "RPBE single point of a molecule in VASP, after a rough start in RPBE (2 atoms): 41 s on 8 vCPUs (AMD EPYC).", "HSE06-D3(BJ) single point of a molecule in VASP, after a rough start in RPBE (2 atoms): 54 s on 8 vCPUs (Intel Xeon).", "rev-vdW-DF2 single point in VASP, after a rough start in RPBE, 5 runs (62 to 64 atoms): 484 to 1,250 s each on 32 vCPUs (AMD EPYC, Intel Xeon).", "RPBE single point in VASP, after a rough start in RPBE, 5 runs (62 to 64 atoms): 283 to 733 s each on 32 vCPUs (AMD EPYC, Intel Xeon).", "HSE06-D3(BJ) single point in VASP, after a rough start in RPBE, 5 runs (62 to 64 atoms): 3,350 to 15,148 s each on 32 vCPUs (Intel Xeon).", "r²SCAN+rVV10 force constants by finite differences in VASP, 5 runs (62 to 64 atoms): 6,442 to 13,943 s each on 32 vCPUs (AMD EPYC, Intel Xeon).", "r²SCAN+rVV10 force constants by finite differences in VASP (2 atoms): 281 s on 8 vCPUs (AMD EPYC)."]}